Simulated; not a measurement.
{"formula": "MnOF", "space_group": "R-3m", "property": "orbital make-up of the electronic states", "method": {"name": "r²SCAN+U (U = 1.7 eV on Mn), with Löwdin's projections of the states", "program": "our DFT code", "known_error": "In our tests on eleven compounds of Cr to Ni, VASP's U, which acts on other orbitals than our DFT code's, gave the d states 1 to 9 points more of the valence edge, in one made the lowest empty state another band's, and moved the d states' centre up by up to 0.4 eV and the anion's p down by up to 0.6 in the five where those were compared, while another choice of orbitals often changes a share by 10 to 60% of itself."}, "notes": ["Our DFT code projects the states on free atoms' orbitals, made orthogonal by Löwdin's method, and our own script averages over energy, so counts and shares are approximate.", "A shell's centre is the mean energy of the middle 80% of its filled states, over all its element's atoms, and its marks are the means around their 10% and 90% points. Its count includes its share of the bonds, so a formally empty shell has one too.", "What a shell has below the lowest energy that is counted, as in the 2s bands of N, O and F, is left out, so its count can be short.", "Energies are from the valence-band top, and states are counted down to −12 eV. A shell may have gaps between its marks, so its centre is a mean and needn't be a level. Weight in a distant band can pull a mark far out, and the centre too.", "The U lowers the filled states of the shell that it acts on and raises the empty ones, so these figures depend on its size.", "The shares of the highest filled and the lowest empty state are means over any states that are degenerate with them. Those within 0.3 eV can differ, since a flatter band nearby can outweigh that state.", "The rest of the states lies in shells that aren't named, such as most elements' outer s, or in no orbital, as between the atoms. Most metals' empty p shells aren't projected on, so their neighbours' counts and shares take in part of that weight.", "The remaining notes are on the crystal's structure and ground state.", "In our tests on oxides, the gap in r²SCAN with a U missed measured ones by 0.5 eV on average, and was about as often too wide as too narrow.", "r²SCAN+U can choose the wrong magnetic order, or give one to a crystal that really has none."], "caution": "The crystal's structure or ground state is in some doubt; see the notes after the results.", "structure": {"cell": {"a": 3.694, "c": 15.451}, "sites": [["Mn", "6c", 0, 0, 0.2397], ["O", "6c", 0, 0, 0.121], ["F", "6c", 0, 0, 0.3666]], "relaxed_in": "r²SCAN+U (U = 1.7 eV on Mn)", "starting_structure": "a calculated one from the Open Quantum Materials Database"}, "values": {"filled_shells": {"Mn 3d": {"electrons_per_atom": 4.9, "centre_eV": -3.19, "lower_mark_eV": -5.6, "upper_mark_eV": -1.0}, "O 2p": {"electrons_per_atom": 5.0, "centre_eV": -2.94, "lower_mark_eV": -5.5, "upper_mark_eV": -0.7}, "F 2p": {"electrons_per_atom": 5.7, "centre_eV": -4.24, "lower_mark_eV": -6.1, "upper_mark_eV": -1.8}}, "shares_within_0.3_eV_of_the_valence_band_top_percent": {"O 2p": 52, "Mn 3d": 42, "F 2p": 5, "the rest": 2}, "shares_within_0.3_eV_of_the_conduction_band_bottom_percent": {"Mn 3d": 58, "O 2p": 26, "F 2p": 5, "the rest": 10}, "shares_of_the_highest_filled_state_percent": {"O 2p": 50, "Mn 3d": 44, "F 2p": 4, "the rest": 1}, "shares_of_the_lowest_empty_state_percent": {"Mn 3d": 56, "O 2p": 22, "F 2p": 6, "the rest": 15}}, "ground_state": {"method": "r²SCAN+U", "program": "our DFT code", "energy_above_hull_meV_per_atom": 235, "magnetic_order": "antiferromagnetic"}, "notes_on_the_results": {"notes": ["The remaining notes are on the crystal's structure and ground state.", "Another structure of this formula, one from the Materials Project in space group Cmmm, lies 222 meV per atom below the crystal.", "The electrons with a U may settle in several states, and this is the lowest that a search found in this cell."]}, "run_times": {"this_property": ["Our DFT code, r²SCAN+U single point with density of states (6 atoms, 9×9×9 k-mesh, 18×18×18 k-mesh for the density of states, spin-polarised): 17 s on 16 vCPUs (AMD EPYC)."]}}